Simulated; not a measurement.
{"formula": "Sr3LaPd8", "space_group": "R3m", "property": "optical response and colour of a metal", "method": {"name": "r²SCAN", "program": "dft", "known_error": "In our tests on 21 metals, its reflectance near 633 nm missed the measured one by 4 percentage points in the median, but by 19 to 28 in copper, TiN and AuAl₂, and in an earlier test by 38 in VN."}, "notes": ["The spectrum is that of independent particles, without local fields or spin–orbit coupling. The free electrons' damping isn't calculated, but taken as 0.1 eV. The transitions between bands are smeared by 0.1 eV, and their lifetimes, which would smooth peaks and dips, are left out.", "A reflectance is a flat surface's at normal incidence, and the colour is that of its mirror reflection in daylight. They and ε are means over polarisations. The film is free-standing and has that mean ε, and the sunlight is AM1.5G. The sphere is far smaller than the wavelength, and a value for a range is a mean over photon energy. The dip is the lowest clear local minimum from 390 to 750 nm, and its place is only rough.", "r²SCAN misplaces the f levels of La, so the transitions from or to them are unreliable.", "The lowest plasmon is taken as the first energy at which ε₁ rises through zero with an ε₂ under 2, or under 5 if that zero is sharp. The strongest peak of energy loss can lie far higher. Over 8 eV ε₁ often grazes zero, so the plasmon can be many eV wide, and another zero could have counted. Its energy hasn't been tested against measurement."], "structure": {"cell": {"a": 5.549, "c": 27.211}, "sites": [["Sr", "3a", 0, 0, 0], ["Sr", "3a", 0, 0, 0.1236], ["Sr", "3a", 0, 0, 0.4961], ["La", "3a", 0, 0, 0.6226], ["Pd", "3a", 0, 0, 0.3105], ["Pd", "3a", 0, 0, 0.8105], ["Pd", "9b", 0.1658, 0.8342, 0.895], ["Pd", "9b", 0.1676, 0.8324, 0.3927]], "relaxed_in": "r²SCAN", "starting_structure": "a calculated one from the Alexandria database"}, "values": {"unscreened_plasma_energy_of_free_electrons_eV": 3.04, "least_unscreened_plasma_energy_over_polarisations_eV": 2.96, "polarisation_of_plasmon_and_onset": "none, as they are those of the mean ε", "lowest_plasmon_eV": 8.14, "interband_onset_eV": null, "reflectance_percent": {"450 nm": 45, "550 nm": 55, "633 nm": 60, "650 nm": 59}, "permittivity_at_633_nm": {"ε1": -3.9, "ε2": 25}, "dip_in_reflectance": {"wavelength_nm": 440, "reflectance_percent": 44}, "interband_ε2": {"0.5 eV": 24, "0.75 eV": 21, "1 eV": 29, "1.25 eV": 26, "1.5 eV": 27, "2 eV": 23, "3 eV": 14, "5 eV": 6.6}, "plasmonic_quality_−ε1/ε2_at_633_nm": 0.16, "colour_CIELAB": {"L*": 79, "a*": 4, "b*": 10, "C*": 11}, "sunlight_absorbed_by_an_opaque_piece_percent": 46, "daylight_through_a_10_nm_film_percent": 28, "width_of_hyperbolic_range_eV": 0.0, "absorption_of_a_small_sphere_in_water_um2_per_um3": {"400 to 700 nm": 17, "700 to 1350 nm": 4.7}, "mean_interband_ε2_from_800_to_2500_nm": 25}, "ground_state": {"method": "r²SCAN", "program": "dft", "energy_above_hull_meV_per_atom": 13, "magnetic_order": "none"}, "notes_on_the_results": {"notes": ["The free electrons' plasma energy is 3.04 eV (3.1 across c and 3.0 along c). The mean ε₁ first rises through zero at 0.64 eV, but with an ε₂ of 23 that is too damped to count as a plasmon. The lowest zero that is sharp, or has little loss, is the plasmon at 8.14 eV.", "Up to 8 eV, the mean ε₂ of the transitions between bands has a local peak of 30 at 1.0 eV. It is already over 1 at 0.3 eV, the lowest energy that is looked at, so no onset is given. A clear window, in which it stays under 1 just above the plasmon, is looked for only where the plasmon lies under 5 eV.", "At 633 nm, depending on the polarisation, it reflects 59% across c and 62% along c, a contrast of 2 points by the unrounded values.", "The absorption of a small sphere of it in water has no strong, clear peak between 0.5 and 5 eV, but rises to 80 μm² per μm³ by 5 eV. The sphere's plasmon needs ε₁ near −3.5 and a small ε₂.", "From 2.47 eV to 2.75 eV, ε₁ is negative for one polarisation and positive for another. But to count as hyperbolic it has to be larger in size than ε₂ in both, and no such range is 0.05 eV wide. Within that stretch it comes nearest at 2.50 eV, where ε is −0.53 + 13i across c and 0.52 + 11i along c."]}, "run_times": {"this_property": ["r²SCAN single point with independent-particle optics (12 atoms, 256 k-points, 231 bands, k·p interpolation between the k-points): 4.0 min on 4 vCPUs (AMD EPYC)."]}}